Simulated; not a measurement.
{"formula": "Li3NdSb2", "space_group": "P-3m1", "property": "band gap", "method": {"name": "HSE06, without phonons or spin–orbit coupling", "program": "our DFT code", "known_error": "In our tests on six semiconductors with 4f electrons in the core, HSE06's gap was narrower than the measured one, mostly an edge of absorption, by 0.35 eV on average and by up to 0.6."}, "notes": ["Real 4f levels can lie within the gap, and absorb light below it.", "Spin–orbit coupling, which is left out, may narrow this gap.", "The remaining notes are on the crystal's structure and ground state.", "Nd is calculated as trivalent, with its 4f electrons held in the core, so their moment and levels are left out. Its PAW file is pslibrary's, regenerated with an added f projector that was set by agreement with VASP.", "The ground state's values with spin–orbit coupling are our DFT code's without it, plus the changes that VASP finds in r²SCAN, since our DFT code can't add it with our PAW files that hold 4f electrons in the core."], "caution": "The crystal's structure or ground state is in some doubt; see the notes after the results.", "values": {"band_gap_eV": 0.07, "gap_type": "indirect", "valence_top_at": "Γ", "conduction_bottom_at": "L", "least_direct_gap_eV": 1.12, "least_direct_gap_at": "L", "band_gap_with_spin_orbit_eV": null}, "structure": {"cell": {"a": 4.592, "c": 7.353}, "sites": [["Li", "1a", 0, 0, 0], ["Li", "2d", "1/3", "2/3", 0.1451], ["Nd", "1b", 0, 0, 0.5], ["Sb", "2d", "1/3", "2/3", 0.7556]], "relaxed_in": "r²SCAN", "starting_structure": "a calculated one from the Materials Project"}, "ground_state": {"method": "r²SCAN", "program": "our DFT code", "energy_above_hull_meV_per_atom": 0, "band_gap_eV": 0.0, "band_gap_with_spin_orbit_eV": 0.0, "magnetic_order_without_4f_moments": "none"}, "notes_on_the_results": {"notes": ["The gap with spin–orbit coupling isn't calculated, since our PAW files with 4f electrons in the core are only scalar-relativistic. The change that VASP finds in the ground state's gap can't stand in for it, since that gap is closed or may be inverted.", "The remaining notes are on the crystal's structure and ground state.", "The ground state's bands, in r²SCAN, touch or overlap only slightly, and that functional can close a real gap."]}, "run_times": {"this_property": ["Our DFT code, HSE06 single point (6 atoms, 144 k-points): 22 s on 16 vCPUs (AMD EPYC)."]}}